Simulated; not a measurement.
{"formula": "InSnBr3", "space_group": "R-3", "property": "refractive index and optical absorption", "method": {"name": "r²SCAN+rVV10 by independent particles, moved to HSE06's gap, without excitons, local fields, phonons or spin–orbit coupling", "program": "dft", "known_error": "In our tests on 54 crystals with direct gaps over 1.2 eV, it missed the refractive index measured below the gap by 3% on average, while Abbe numbers were about a quarter too high, and absorption near the edge was often only half the measured."}, "notes": ["The onsets share the error of HSE06's gap. In our tests on 31 oxides and halides of Zn, Cd, Ga, In, Ge, Sn or Sb, HSE06's gap was nearly always narrower than the measured one, by 0.55 eV on average.", "If this is a halide perovskite, its gap with the coupling is far too narrow: in our tests by 0.5 eV with germanium, and in static cubic cells by 1.1 to 2.1 with tin and 1.5 with lead.", "Coordinates of k are in the reciprocal axes of the conventional cell.", "The remaining notes are on the crystal's structure and ground state.", "The gap of a halide in r²SCAN+rVV10 is typically 25 to 35% too narrow, by our tests."], "caution": "The crystal's structure or ground state is in some doubt; see the notes after the results.", "structure": {"cell": {"a": 8.446, "c": 16.679}, "sites": [["In", "6c", 0, 0, 0.1043], ["Sn", "6c", 0, 0, 0.3481], ["Br", "18f", 0.0147, 0.2659, 0.2457]], "relaxed_in": "r²SCAN+rVV10", "starting_structure": "a calculated one from the Alexandria database"}, "values": {"refractive_index_at_long_wavelengths": 2.29, "electronic_permittivity": 5.25, "refractive_index_at_589_nm": 2.46, "refractive_index_at_589_nm_by_polarisation": {"across c": 2.43, "along c": 2.53}, "birefringence_at_long_wavelengths": 0.048, "birefringence_at_589_nm": 0.105, "abbe_number": 9.0, "onset_of_direct_absorption_at_1_per_μm_eV": 3.13, "onset_above_band_gap_eV": 0.19, "onset_of_direct_absorption_at_10_per_μm_eV": 3.24, "direct_absorption_at_589_nm_per_μm": 0, "efficiency_of_an_ideal_solar_cell_0.5_μm_thick_by_direct_absorption_percent": 3.0}, "ground_state": {"method": "r²SCAN+rVV10", "program": "dft", "energy_above_hull_meV_per_atom": 48, "magnetic_order": "none"}, "notes_on_the_results": {"notes": ["Every transition is moved up by 0.45 eV, which makes the least direct gap 3.13 eV, as in HSE06. The band gap in HSE06 is 2.94 eV, and without phonons nothing is absorbed between the two.", "The transition across r²SCAN+rVV10's least direct gap, at a point near k = (0.06, 0.55, 0.46), is weak: its Kane energy 2|p|²/m is 0.71 eV, as a mean over polarisations (0.32 across c and 1.5 along c). The first transition at that point whose mean Kane energy is 1 eV or more lies 0.47 eV higher.", "The polarisations' onsets lie close together: their spread, from where one reaches 1 per μm to where all do, is 0.01 eV.", "Up to 10 eV, the mean ε₂, smoothed by 0.1 eV, has peaks of 4.5 at 3.5 eV and 9.7 at 5.7 eV.", "Sunlight (AM1.5G) offers 2.2 mA/cm² above the band gap of 2.94 eV, of which a film 500 nm thick on a mirror, with no reflection at its front, absorbs 1.2 by direct transitions. With only the radiative loss of a perfect absorber with that gap, a film's efficiency would be 3.0%.", "The remaining notes are on the crystal's structure and ground state.", "The crystal's relaxation moved far from the starting structure.", "Another structure of this formula, one from the Materials Project in space group Fmm2, lies 22 meV per atom below the crystal."]}, "run_times": {"this_property": ["HSE06 single point with band energies (10 atoms, 3×3×3 k-mesh, bands at 5 k-points): 20 s on 16 vCPUs (AMD EPYC).", "r²SCAN+rVV10 single point with independent-particle optics (10 atoms, 4×4×4 k-mesh, 107 bands, k·p interpolation between the k-points): 39 s on 4 vCPUs (AMD EPYC).", "r²SCAN+rVV10 single point with independent-particle optics (10 atoms, 4×4×4 k-mesh, 1 k-point for the optics, 25 empty bands): 21 s on 4 vCPUs (AMD EPYC).", "Together these used 9.3 vCPU-minutes."]}}